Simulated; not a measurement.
{"formula": "MoCr7", "space_group": "R-3m", "property": "band gap", "method": {"name": "HSE06, without phonons or spin–orbit coupling", "program": "dft", "known_error": "In our tests HSE06 closed several narrow gaps, of up to 0.3 eV, and an optical one of 0.75 eV. A zero can also be false where the real crystal has a lower symmetry."}, "notes": ["The remaining notes are on the crystal's structure and ground state.", "r²SCAN puts the magnetic metals Cr, Fe and Co too low in energy beside many of their compounds, so one that has been made can seem unstable, most of all where that element is among its competing phases.", "r²SCAN can give a metal moments that are too large, or that the real one lacks, and can choose the wrong order.", "r²SCAN's large moments on Cr made several metals' volumes over 5% too large in our tests."], "values": {"band_gap_eV": 0.0}, "structure": {"cell": {"a": 8.448, "c": 10.358}, "sites": [["Mo", "6c", 0, 0, 0.1256], ["Cr", "6c", 0, 0, 0.3762], ["Cr", "18h", 0.1661, 0.8339, 0.4581], ["Cr", "18h", 0.1661, 0.8339, 0.7079]], "relaxed_in": "r²SCAN", "starting_structure": "a calculated one from the Alexandria database"}, "ground_state": {"method": "r²SCAN", "program": "dft", "energy_above_hull_meV_per_atom": 57, "band_gap_eV": 0.0, "magnetic_order": "antiferromagnetic"}, "notes_on_the_results": {"notes": ["The bands touch, cross or nearly do, so any gap is under 0.05 eV.", "The band edges aren't followed once the gap has closed, so how far the bands overlap or have crossed is unknown."]}, "run_times": {"this_property": ["HSE06 single point with band energies (16 atoms, 80 k-points, bands at 8 k-points, spin-polarised): 3.5 min on 16 vCPUs (AMD EPYC).", "HSE06 single point (16 atoms, 80 k-points, spin-polarised): 77 s on 16 vCPUs (AMD EPYC).", "Together these used 77 vCPU-minutes."]}}